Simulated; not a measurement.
{"material": "amorphous Sb₁₇Ge₁₀Te₇₃", "family": "selector and phase-change alloys", "design": {"base": "Te", "second": "Sb", "second_percent": 17, "third": "Ge", "third_percent": 10, "fourth": null, "fourth_percent": 0}, "nominal_atomic_percent": {"Ge": 10.0, "Sb": 17.0, "Te": 73.0}, "method": "One cell of this glass, which learned potentials quenched from the melt and DFT then relaxed. One cell's values scatter about the glass's. The melts were cooled under a load, which was chosen to bring six trial glasses near their measured densities. So fast a quench leaves more disorder than a real glass has, and the composition may really crystallise or unmix. VASP then calculated the cells in r²SCAN+rVV10 at one k-point, without spin. A cell counts as relaxed if no force is over 0.15 eV/Å. A learned potential proposes how the ions follow a strain or a field, and directions in which it slides are pinned. That can leave one cell's modulus a fifth too high. The moduli are Voigt's averages, an upper bound. Neighbours are counted within 0.4 Å of the sum of their covalent radii but not across four-membered rings, and their means are over the atoms. The mean bond length averages each kind of bond's median. The formation energy is from the elements' crystals and molecules, whose runs had their own cutoff and k-meshes, with no correction. The electrons' responses are plain r²SCAN's. The spectrum is of independent electrons on a finer mesh, with the empty bands raised by HSE06's shift. Tauc's line is fitted where α is 100,000 to 400,000 per cm. The index is at 1550 nm, from that spectrum alone. The index leaves out the defects' absorption, below the Tauc gap or under 0.25 eV in r²SCAN. A nearly gapless cell's index can be a fifth from the others'.", "check_against_measurements": {"summary": "Against measurements on chalcogenide films and glasses, this method's mean error, and its root-mean-square error in a change, were: density 3% low and 4% (32 cases, and 1 with no value); Young's modulus 14% low and 20% (32 cases); index 7% high and 11% (18 cases); dielectric constant κ 4% high and 24% (8 cases, and 2 with no value); Tauc gap 22% low and 29% (27 cases). Over amorphous materials of all sorts, they were 1% high and 2% for 50 bond lengths, and 1% high and 13% for 53 coordination numbers. Between like materials the Tauc gap did no better than predicting no change. There were too few cases to judge dielectric constant κ. No formation energy or thermal conductivity was compared.", "properties": {"density": {"bar": "met", "least_change_taken_as_resolved": "10%"}, "Young's modulus": {"bar": "missed, with an error in a change of 20%, against a bar of 13% and 44% for predicting no change", "least_change_taken_as_resolved": "22%"}, "refractive index": {"bar": "missed, with an error in a change of 11%, against a bar of 3.5% and 22% for predicting no change", "least_change_taken_as_resolved": "13%"}, "mean bond length": {"bar": "missed, with an error in a change of 2.7% among films, against a bar of 2% and 22% for predicting no change", "least_change_taken_as_resolved": "4%"}, "mean coordination number": {"bar": "missed, with an error in a change of 13% (15% among films), against a bar of 10% and 69% for predicting no change", "least_change_taken_as_resolved": "17%"}}, "failed": {"Tauc gap, between like materials": "an error in a change of 29%, against a bar of 9% and 24% for predicting no change"}}, "atoms_in_the_cell": {"Ge": 10, "Sb": 16, "Te": 71}, "density_g_per_cm3": 5.789, "youngs_modulus_gpa": 24.615, "mean_coordination": 2.536, "mean_bond_length_angstrom": 2.813, "formation_energy_ev_per_atom": 0.04, "bulk_modulus_gpa": 18.981, "shear_modulus_gpa": 9.586, "failures": [], "structure_from_the_learned_potential": {"cubic_cell_side_angstrom": 14.899, "positions_angstrom": {"Ge": [[14.717, 12.946, 3.581], [2.191, 0.828, 3.663], [1.632, 6.415, 4.507], [10.567, 14.583, 8.823], [10.88, 13.581, 12.845], [7.449, 2.145, 4.829], [6.922, 3.097, 1.009], [12.131, 11.985, 1.038], [7.957, 5.102, 9.633], [14.278, 11.514, 12.714]], "Sb": [[11.052, 5.781, 11.97], [4.827, 12.095, 6.92], [5.377, 13.634, 10.924], [3.052, 2.835, 12.239], [9.572, 6.291, 1.061], [11.213, 0.628, 4.827], [13.793, 5.629, 0.023], [9.0, 12.385, 3.176], [14.473, 5.253, 7.67], [0.726, 1.298, 7.362], [11.016, 2.387, 14.54], [5.52, 7.078, 1.649], [6.438, 6.23, 12.631], [5.663, 9.238, 9.891], [8.431, 13.886, 13.997], [5.493, 7.871, 5.613]], "Te": [[1.552, 8.063, 6.645], [6.052, 3.355, 6.712], [2.36, 8.227, 0.5], [3.557, 9.699, 4.56], [12.076, 3.756, 1.837], [10.91, 8.676, 2.615], [9.132, 0.721, 1.214], [12.86, 14.071, 14.512], [12.748, 7.258, 10.127], [12.422, 14.125, 7.027], [7.231, 0.931, 12.066], [9.634, 11.329, 0.548], [12.647, 9.864, 7.422], [1.445, 14.678, 9.697], [5.6, 4.449, 10.432], [4.846, 4.881, 0.001], [6.286, 14.21, 8.204], [1.377, 4.508, 10.56], [11.797, 7.585, 14.088], [12.21, 12.291, 3.615], [4.107, 7.211, 7.978], [13.8, 12.963, 10.006], [0.742, 11.946, 5.775], [4.023, 5.563, 4.146], [8.477, 7.417, 10.69], [5.305, 10.307, 2.457], [0.482, 2.423, 0.379], [13.162, 2.852, 8.47], [3.929, 13.155, 13.794], [1.086, 12.17, 1.43], [3.694, 11.327, 9.484], [8.552, 14.75, 5.675], [2.168, 11.184, 12.651], [3.137, 13.453, 2.917], [7.906, 5.389, 7.023], [14.71, 4.538, 4.915], [0.188, 10.749, 8.885], [2.174, 3.744, 8.005], [13.216, 3.973, 12.676], [9.552, 3.284, 3.708], [8.916, 1.643, 8.328], [5.485, 1.34, 14.187], [14.196, 9.451, 5.028], [7.484, 5.667, 3.126], [1.12, 6.807, 13.356], [5.695, 1.538, 3.049], [13.84, 10.159, 0.375], [8.897, 4.233, 13.863], [8.859, 9.739, 4.292], [11.33, 6.057, 8.042], [1.194, 0.867, 13.052], [7.7, 8.133, 14.816], [6.264, 12.926, 2.909], [10.647, 10.353, 9.687], [0.42, 7.622, 2.442], [11.217, 10.982, 12.366], [5.834, 11.162, 14.084], [14.496, 0.627, 3.742], [2.751, 2.727, 1.923], [3.344, 1.037, 5.972], [11.438, 3.153, 6.036], [7.265, 11.364, 11.668], [10.198, 8.315, 6.797], [4.343, 8.1, 12.121], [0.246, 9.135, 11.327], [6.957, 10.276, 6.932], [11.815, 0.372, 11.061], [9.772, 3.353, 10.423], [12.523, 6.925, 4.121], [8.941, 12.487, 8.871], [3.956, 1.317, 10.017]]}}, "structure_relaxed_by_dft": {"cubic_cell_side_angstrom": 14.987, "positions_angstrom": {"Ge": [[14.918, 13.107, 3.579], [2.144, 1.08, 3.588], [1.616, 6.359, 4.515], [10.616, 14.591, 8.938], [10.897, 13.616, 13.022], [7.56, 2.185, 4.894], [6.746, 3.192, 0.79], [12.241, 12.035, 1.143], [7.986, 5.14, 9.734], [14.108, 11.604, 12.924]], "Sb": [[11.129, 5.871, 12.061], [4.862, 12.122, 6.915], [5.392, 13.558, 10.921], [3.083, 2.835, 12.35], [9.698, 6.267, 1.005], [11.371, 0.656, 4.974], [13.957, 5.599, 14.883], [9.102, 12.036, 3.42], [14.705, 5.239, 7.832], [0.576, 1.298, 7.504], [10.957, 2.332, 14.696], [5.636, 7.17, 1.604], [6.377, 6.35, 12.674], [5.675, 9.211, 9.758], [8.424, 13.983, 14.168], [5.503, 7.805, 5.687]], "Te": [[1.534, 8.13, 6.589], [6.121, 3.373, 6.764], [2.372, 8.172, 0.479], [3.593, 9.651, 4.588], [12.024, 3.921, 1.756], [11.045, 8.581, 2.625], [9.273, 0.656, 1.315], [13.014, 14.05, 14.584], [12.687, 7.401, 10.179], [12.577, 14.252, 7.193], [7.317, 0.901, 12.17], [9.749, 11.386, 0.659], [12.801, 9.994, 7.395], [1.395, 14.759, 9.818], [5.697, 4.337, 10.578], [4.786, 4.981, 14.982], [6.237, 14.271, 8.213], [1.649, 4.705, 10.649], [11.923, 7.629, 14.137], [12.412, 12.353, 3.723], [4.174, 7.196, 8.105], [13.821, 13.092, 10.157], [0.966, 12.171, 5.753], [4.052, 5.518, 4.325], [8.428, 7.492, 10.784], [5.289, 10.447, 2.48], [0.356, 2.623, 0.353], [13.283, 2.896, 8.651], [4.108, 12.872, 13.836], [1.182, 12.429, 1.371], [3.7, 11.363, 9.461], [8.693, 14.874, 5.758], [1.941, 11.271, 12.659], [3.292, 14.191, 2.184], [7.934, 5.448, 7.126], [14.736, 4.554, 5.052], [0.119, 10.891, 8.882], [2.215, 3.679, 8.091], [13.28, 4.039, 12.618], [9.66, 3.369, 3.825], [9.023, 1.623, 8.405], [5.578, 1.155, 14.31], [14.503, 9.632, 5.065], [7.585, 5.696, 3.015], [1.192, 6.779, 13.333], [5.764, 1.849, 3.068], [13.991, 10.257, 0.484], [8.746, 4.1, 13.937], [8.736, 9.313, 4.017], [11.293, 6.219, 8.094], [1.116, 0.985, 13.18], [7.794, 8.172, 14.859], [6.396, 12.86, 3.275], [10.667, 10.178, 9.592], [0.428, 7.532, 2.408], [11.263, 11.077, 12.468], [6.052, 10.952, 14.075], [14.557, 0.68, 3.677], [2.382, 3.283, 2.134], [3.308, 1.0, 5.898], [11.508, 3.229, 6.085], [7.429, 11.48, 11.592], [10.022, 8.561, 7.088], [4.275, 8.238, 12.12], [0.333, 9.241, 11.275], [7.006, 10.27, 7.008], [11.788, 0.336, 11.185], [9.869, 3.395, 10.495], [12.699, 6.982, 4.281], [9.03, 12.41, 8.787], [3.925, 1.302, 10.128]]}}, "run_times": ["melt and quench on a learned NEP in LAMMPS, and an anneal on PET-MAD-S 1.6, 6 runs (97 to 103 atoms): 700 to 1,201 s each on 4 vCPUs (AMD EPYC).", "r²SCAN+rVV10 relaxation in VASP, 5 runs (97 to 103 atoms): 1,228 to 2,811 s each on 16 vCPUs (AMD EPYC, Intel Xeon).", "r²SCAN response to a field in VASP (97 atoms): 3,046 s on 16 vCPUs (AMD EPYC).", "r²SCAN+rVV10 force constants in VASP (97 atoms): 508 s on 16 vCPUs (Intel Xeon).", "r²SCAN+rVV10 elastic constants in VASP, 5 runs (97 to 103 atoms): 1,137 to 2,462 s each on 16 vCPUs (AMD EPYC, Intel Xeon).", "HSE06 levels in VASP, 3 runs (97 to 103 atoms): 203 to 359 s each on 16 vCPUs (AMD EPYC, Intel Xeon).", "r²SCAN optical spectrum in VASP, 3 runs (97 to 103 atoms): 522 to 948 s each on 16 vCPUs (AMD EPYC, Intel Xeon).", "r²SCAN response to a field in VASP, with no result, 2 runs: 118 to 10,647 s each on 16 vCPUs (AMD EPYC)."]}